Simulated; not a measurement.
{"formula": "Y4Rh5In", "space_group": "P4/mmm", "property": "optical response and colour of a metal", "method": {"name": "r²SCAN", "program": "dft", "known_error": "In our tests on 21 metals, its reflectance near 633 nm missed the measured one by 4 percentage points in the median, but by 19 to 28 in copper, TiN and AuAl₂, and in an earlier test by 38 in VN."}, "notes": ["The spectrum is that of independent particles, without local fields or spin–orbit coupling. The free electrons' damping isn't calculated, but taken as 0.1 eV. The transitions between bands are smeared by 0.1 eV, and their lifetimes, which would smooth peaks and dips, are left out.", "A reflectance is a flat surface's at normal incidence, and the colour is that of its mirror reflection in daylight. They and ε are means over polarisations. The film is free-standing and has that mean ε, and the sunlight is AM1.5G. The sphere is far smaller than the wavelength, and a value for a range is a mean over photon energy. The dip is the lowest clear local minimum from 390 to 750 nm, and its place is only rough.", "The lowest plasmon is taken as the first energy at which ε₁ rises through zero with an ε₂ under 2, or under 5 if that zero is sharp. The strongest peak of energy loss can lie far higher. Over 8 eV ε₁ often grazes zero, so the plasmon can be many eV wide, and another zero could have counted. Its energy hasn't been tested against measurement."], "structure": {"cell": {"a": 3.4, "c": 16.616}, "sites": [["Y", "2g", 0, 0, 0.1028], ["Y", "2g", 0, 0, 0.3084], ["Rh", "1c", 0.5, 0.5, 0], ["Rh", "2h", 0.5, 0.5, 0.2049], ["Rh", "2h", 0.5, 0.5, 0.4105], ["In", "1b", 0, 0, 0.5]], "relaxed_in": "r²SCAN", "starting_structure": "a calculated one from the Alexandria database"}, "values": {"unscreened_plasma_energy_of_free_electrons_eV": 3.53, "polarisation_of_plasmon_and_onset": "none, as they are those of the mean ε", "lowest_plasmon_eV": 11.53, "interband_onset_eV": null, "reflectance_percent": {"450 nm": 33, "550 nm": 45, "633 nm": 52, "650 nm": 53}, "permittivity_at_633_nm": {"ε1": -3.4, "ε2": 12}, "dip_in_reflectance": {"wavelength_nm": 460, "reflectance_percent": 32}, "interband_ε2": {"0.5 eV": 81, "0.75 eV": 42, "1 eV": 30, "1.25 eV": 20, "1.5 eV": 16, "2 eV": 11, "3 eV": 9.3, "5 eV": 9.8}, "plasmonic_quality_−ε1/ε2_at_633_nm": 0.29, "colour_CIELAB": {"L*": 73, "a*": 3, "b*": 14, "C*": 14}, "sunlight_absorbed_by_an_opaque_piece_percent": 42, "daylight_through_a_10_nm_film_percent": 41, "width_of_hyperbolic_range_eV": 0.0, "absorption_of_a_small_sphere_in_water_um2_per_um3": {"400 to 700 nm": 21, "700 to 1350 nm": 6.9}, "mean_interband_ε2_from_800_to_2500_nm": 33}, "ground_state": {"method": "r²SCAN", "program": "dft", "energy_above_hull_meV_per_atom": 44, "magnetic_order": "none"}, "notes_on_the_results": {"notes": ["The free electrons' plasma energy is 3.53 eV (3.5 across c and 3.6 along c). The mean ε₁ first rises through zero at 2.44 eV, but with an ε₂ of 8.3 that is too damped to count as a plasmon. The lowest zero that is sharp, or has little loss, is the plasmon at 11.53 eV.", "Up to 8 eV, the mean ε₂ of the transitions between bands has a local peak of 12 at 4.6 eV. It is already over 1 at 0.3 eV, the lowest energy that is looked at, so no onset is given. A clear window, in which it stays under 1 just above the plasmon, is looked for only where the plasmon lies under 5 eV.", "Between 0.5 and 5 eV, a small sphere of it in water absorbs with its most prominent peak at 2.48 eV, where its cross-section for each volume is 27 μm² per μm³ and ε is 0.20 + 7.8i for the polarisation that absorbs most. By 5 eV that cross-section has risen further, to 52. The sphere's plasmon needs ε₁ near −3.5 and a small ε₂.", "From 4.65 eV to 4.77 eV, ε₁ is negative for one polarisation and positive for another, and that is the widest of several such stretches. But to count as hyperbolic it has to be larger in size than ε₂ in both, and no such range is 0.05 eV wide. Within that stretch it comes nearest at 4.71 eV, where ε is −0.64 + 13i across c and 0.57 + 11i along c."]}, "run_times": {"this_property": ["r²SCAN single point with independent-particle optics (10 atoms, 324 k-points, 162-point k-mesh for the optics, 174 bands, k·p interpolation between the k-points): 96 s on 4 vCPUs (AMD EPYC)."]}}